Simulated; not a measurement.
{"subject": "Diffusion of Bi along the Σ5 (310)[001] symmetric tilt boundary of Ir (fcc)", "series": ["Solutes and the host's own atoms diffusing along the Σ5 (310)[001] symmetric tilt boundary of Ir (fcc), in which the moving element changes", "Diffusion of Bi along grain boundaries of Ir (fcc), in which the boundary changes", "Diffusion of Bi along the Σ5 (310)[001] symmetric tilt boundary of metals, in which the host changes"], "method": "Plane-wave PAW r²SCAN, at a cutoff of 570 eV, with no spin–orbit coupling, zero-point energy, tunnelling or entropy. The periodic cell has 176 sites and one defect, 9.8 Å from its images. Its size is fixed, as are the atoms at its second boundary, 13.8 Å away. The perfect crystal's cell has 108 sites, and meshes that are about as dense. A learned potential proposed the defect's forms and the hops between them, some of several atoms at once, within about 4.5 Å of the boundary. An optimiser of ours then relaxed on r²SCAN's forces the forms that might be lowest, and the forms and saddles of the lowest routes, aiming at 0.03 eV/Å, on 4 k-points and with a Gaussian smearing of 0.25 eV. Those runs had no spin. It passed by those of the host's hops that the potential, corrected by the case's DFT results, put about 0.3 eV or more under their route's top. For some lesser hop it found only a path that stays under the route's top, and no saddle. Hops in which atoms pass from site to site in a ring round the cell were left out. Each relaxed hop was traced from end to end, in steps that move no atom by more than about 1 Å, so a short one may have no points but its ends and its top. No frequencies were calculated. Each energy is a single point on 23 k-points, with a search for lower electronic states, extrapolated from a smearing of 0.15 eV. There the program solves a few k-points and interpolates to the rest, and the search's trials take a coarser mesh. The other methods are such single points on r²SCAN's deciding structures, on 23 k-points, scaled to their own volume of Ir: PBEsol (330 eV, lengths × 0.9959) and RPBE (330 eV, lengths × 1.011). Lengths, charges and moments are r²SCAN's. A route is a chain of hops that carries Bi on without end, at least partly along the named direction, and its migration barrier is its highest point over that defect's lowest form. A guest and its vacancy or extra atom travel together, within about half the cell's width, so routes on which they part are left out. Each activation energy counts from the lowest state in its own cell, so where the boundary binds the mover it can have a higher one than the crystal and still carry more. An activation energy adds the cost of forming that defect from the lowest state of Bi in the same cell, with the host's atoms taken from or given to the perfect crystal.", "known_errors": "In random cases without a gap, a second search, twice as hard and on another potential, changed the easiest direction's value by 0.03 eV on average (2% of the mean value), and by over 0.1 eV in 4 of 32, and the other direction's by 0.02 eV on average (1% of the mean value), and by over 0.1 eV in 3 of 32. In tests, mostly of metals' grain boundaries, a new search in a cell of about twice the area changed the easiest direction's value by 0.15 eV on average (8% of the mean value), and by over 0.1 eV in 7 of 12, and the other direction's by 0.13 eV on average (6% of the mean value), and by over 0.1 eV in 3 of 11. One ordered boundary or interface at 0 K isn't a real one, which is more disordered and has many routes.", "lab_check": "This sort missed its lab check, of activation energies in metals. Differences between guests in one metal were off by 0.41 eV, or 148% of their measured size. Differences between metals' self-diffusion were off by 0.50 eV, or 54% of their measured size. Most guests' measurements are of the triple product, which includes segregation, and were compared with the route's top over the guest in the perfect crystal. The median of three of our higher-energy boundaries stood for a polycrystal. Each was taken in its easiest direction, though a real polycrystal needs the harder ones too.", "clean_boundary": {"method": "r²SCAN", "crystal": "fcc", "sigma": 5, "disorientation_deg": 36.87, "energy_J_m2": 1.66, "excess_volume_A": 0.41, "work_of_separation_J_m2": 5.01, "roomiest_hole_radius_A": 2.13, "roomiest_hole_radius_in_the_bulk_A": 1.92, "repeat_in_coincidence_cells": 1, "found_by": "A search of 1,660 trials on interatomic potentials, ranked by the learned PET-MAD, varied the grains' slide, the boundary's number of atoms and its repeat, at the crystal's composition. r²SCAN relaxed the lowest candidates, and this is the lowest of those that ended soundly, or the simplest that ties with it."}, "doubts": ["Some of these results are doubtful; see the notes after them."], "in_the_perfect_crystal": [{"defect": "Bi on a site", "searched": {"PET-MAD": {"starts": 5, "forms": 1}, "r²SCAN": {"forms": 1}}, "forms": [{"form": "A", "Bi": {"neighbours_A": {"Ir": [2.79, 2.79, 2.79, 2.79, 2.79, 2.79, 2.79, 2.79, 2.79, 2.79, 2.79, 2.79]}, "next_atom_beyond_those_A": 3.84, "Voronoi_volume_A3": 15.4, "from_the_nearest_Ir_site_A": 0.0, "Bader_charge_e": 0.94}, "over_the_lowest_form_eV": {"r²SCAN": 0.0}}], "lowest_form_over_the_lowest_state_of_Bi_here_eV": {"r²SCAN": 0.0, "PBEsol": 0.0, "RPBE": 0.0}}, {"defect": "Bi in place of Ir, with one Ir vacancy", "searched": {"PET-MAD": {"starts": 20, "forms": 4, "paths": 8}, "r²SCAN": {"forms": 2, "paths": 2}}, "forms": [{"form": "A", "Bi": {"neighbours_A": {"Ir": [2.69, 2.69, 2.69, 2.69, 2.8, 2.8, 2.91, 2.91, 2.91, 2.91, 3.01]}, "next_atom_beyond_those_A": 3.63, "Voronoi_volume_A3": 17.2, "from_the_nearest_Ir_site_A": 0.28, "Bader_charge_e": 0.91}, "emptiest_Ir_site_before_it_was_emptied": {"neighbours_A": {"Ir": [2.72, 2.72, 2.72, 2.72, 2.72, 2.72, 2.72, 2.72, 2.72, 2.72, 2.72, 2.72]}, "next_atom_beyond_those_A": 3.84, "Voronoi_volume_A3": 14.2}, "nearest_atom_to_that_site_now_A": 2.44, "Bi_to_that_A": 2.44, "over_the_lowest_form_eV": {"r²SCAN": 0.0}}, {"form": "B", "Bi": {"neighbours_A": {"Ir": [2.78, 2.78, 2.78, 2.79, 2.79, 2.8, 2.8, 2.8, 2.8, 2.8, 2.81, 2.82]}, "next_atom_beyond_those_A": 3.83, "Voronoi_volume_A3": 15.5, "from_the_nearest_Ir_site_A": 0.02, "Bader_charge_e": 0.92}, "emptiest_Ir_site_before_it_was_emptied": {"neighbours_A": {"Ir": [2.72, 2.72, 2.72, 2.72, 2.72, 2.72, 2.72, 2.72, 2.72, 2.72, 2.72, 2.72]}, "next_atom_beyond_those_A": 3.84, "Voronoi_volume_A3": 14.2}, "nearest_atom_to_that_site_now_A": 2.62, "Bi_to_that_A": 4.69, "over_the_lowest_form_eV": {"r²SCAN": 0.84}}], "lowest_form_over_the_lowest_state_of_Bi_here_eV": {"r²SCAN": 0.76, "PBEsol": 0.99, "RPBE": 0.71}, "main_hops": [{"hop": 1, "between_forms": ["A", "A"], "atoms_that_move_A": [["Bi", 2.16]], "Bi_at_the_top": {"neighbours_A": {"Ir": [2.54, 2.54, 2.54, 2.54]}, "next_atom_beyond_those_A": 3.05, "Voronoi_volume_A3": 18.8, "Bader_charge_e": 0.98}, "top_over_its_two_ends_eV": {"r²SCAN": [0.61, 0.61]}, "top_over_the_lowest_form_eV": {"r²SCAN": 0.61}}, {"hop": 2, "between_forms": ["A", "B"], "atoms_that_move_A": [["Ir", 2.58]], "Ir_at_the_top": {"neighbours_A": {"Ir": [2.48, 2.48, 2.5, 2.51]}, "next_atom_beyond_those_A": 2.83, "Voronoi_volume_A3": 17.8, "Bader_charge_e": 0.05}, "top_over_its_two_ends_eV": {"r²SCAN": [2.73, 1.89]}, "top_over_the_lowest_form_eV": {"r²SCAN": 2.73}}], "lowest_route_in_any_direction": {"hops_in_a_repeat": 7, "repeat_A": 2.72, "highest_hop": 2, "migration_barrier_eV": {"r²SCAN": 2.73, "PBEsol": 2.85, "RPBE": 2.54}}}, {"defect": "Bi as an interstitial, or on a site beside an interstitial Ir atom", "not_calculated": "The learned potential put this defect's forms, and any routes that it found, over 1 eV above another's."}], "at_the_boundary": [{"defect": "Bi on a site", "searched": {"PET-MAD": {"starts": 23, "forms": 7}, "r²SCAN": {"forms": 1}}, "forms": [{"form": "A", "Bi": {"height_A": 0.75, "neighbours_A": {"Ir": [2.77, 2.77, 2.8, 2.8, 2.95, 2.96, 2.97, 2.98, 2.99, 3.09, 3.18, 3.4, 3.4]}, "next_atom_beyond_those_A": 3.47, "Voronoi_volume_A3": 18.5, "from_the_nearest_Ir_site_A": 0.35, "Bader_charge_e": 0.94}, "over_the_lowest_form_eV": {"r²SCAN": 0.0}}], "lowest_form_over_the_lowest_state_of_Bi_here_eV": {"r²SCAN": 0.0, "PBEsol": 0.0, "RPBE": 0.0}}, {"defect": "Bi in place of Ir, with one Ir vacancy", "searched": {"PET-MAD": {"starts": 169, "forms": 141, "paths": 330}, "r²SCAN": {"forms": 11, "paths": 7, "further_tops_looked_at": 15}}, "forms": [{"form": "A", "Bi": {"height_A": 0.11, "neighbours_A": {"Ir": [2.74, 2.74, 2.76, 2.88, 2.88]}, "next_atom_beyond_those_A": 3.18, "Voronoi_volume_A3": 21.0, "from_the_nearest_Ir_site_A": 0.77, "Bader_charge_e": 0.82}, "emptiest_Ir_site_before_it_was_emptied": {"height_A": 1.81, "neighbours_A": {"Ir": [2.5, 2.64, 2.65, 2.65, 2.67, 2.68, 2.71, 2.71, 2.74, 2.74]}, "next_atom_beyond_those_A": 3.69, "Voronoi_volume_A3": 14.9}, "nearest_atom_to_that_site_now_A": 1.74, "Bi_to_that_A": 1.74, "over_the_lowest_form_eV": {"r²SCAN": 0.0}}, {"form": "B", "Bi": {"height_A": 0.52, "neighbours_A": {"Ir": [2.71, 2.74, 2.77, 2.82, 2.86, 2.99, 3.12, 3.14, 3.17, 3.37, 3.37]}, "next_atom_beyond_those_A": 3.54, "Voronoi_volume_A3": 20.3, "from_the_nearest_Ir_site_A": 0.93, "Bader_charge_e": 0.86}, "emptiest_Ir_site_before_it_was_emptied": {"height_A": 0.59, "neighbours_A": {"Ir": [2.5, 2.63, 2.63, 2.64, 2.66, 2.77, 2.77, 2.78, 2.78]}, "next_atom_beyond_those_A": 3.26, "Voronoi_volume_A3": 15.4}, "nearest_atom_to_that_site_now_A": 2.01, "Bi_to_that_A": 2.01, "over_the_lowest_form_eV": {"r²SCAN": 0.75}}, {"form": "C", "Bi": {"height_A": 0.6, "neighbours_A": {"Ir": [2.57, 2.67, 2.72, 2.79, 2.82, 2.85, 2.92, 3.03, 3.26]}, "next_atom_beyond_those_A": 3.37, "Voronoi_volume_A3": 19.5, "from_the_nearest_Ir_site_A": 0.18, "Bader_charge_e": 0.76}, "emptiest_Ir_site_before_it_was_emptied": {"height_A": 1.09, "neighbours_A": {"Ir": [2.72, 2.72, 2.72, 2.74, 2.74, 2.74, 2.77, 2.77, 2.78, 2.78]}, "next_atom_beyond_those_A": 3.46, "Voronoi_volume_A3": 16.6}, "nearest_atom_to_that_site_now_A": 2.6, "Bi_to_that_A": 2.6, "over_the_lowest_form_eV": {"r²SCAN": 0.97}}, {"form": "D", "Bi": {"height_A": 0.62, "neighbours_A": {"Ir": [2.76, 2.76, 2.78, 2.78, 2.91, 3.05, 3.05, 3.07, 3.07, 3.08, 3.25, 3.27, 3.27]}, "next_atom_beyond_those_A": 3.74, "Voronoi_volume_A3": 18.9, "from_the_nearest_Ir_site_A": 0.52, "Bader_charge_e": 0.91}, "emptiest_Ir_site_before_it_was_emptied": {"height_A": 1.09, "neighbours_A": {"Ir": [2.72, 2.72, 2.72, 2.74, 2.74, 2.74, 2.77, 2.77, 2.78, 2.78]}, "next_atom_beyond_those_A": 3.46, "Voronoi_volume_A3": 16.6}, "nearest_atom_to_that_site_now_A": 2.67, "Bi_to_that_A": 3.3, "over_the_lowest_form_eV": {"r²SCAN": 0.98}}, {"form": "E", "Bi": {"height_A": 0.73, "neighbours_A": {"Ir": [2.75, 2.75, 2.81, 2.81, 2.95, 2.95, 2.99, 3.01, 3.01, 3.08, 3.16, 3.4, 3.4]}, "next_atom_beyond_those_A": 3.51, "Voronoi_volume_A3": 18.6, "from_the_nearest_Ir_site_A": 0.37, "Bader_charge_e": 0.92}, "emptiest_Ir_site_before_it_was_emptied": {"height_A": 1.09, "neighbours_A": {"Ir": [2.72, 2.72, 2.72, 2.74, 2.74, 2.74, 2.77, 2.77, 2.78, 2.78]}, "next_atom_beyond_those_A": 3.46, "Voronoi_volume_A3": 16.6}, "nearest_atom_to_that_site_now_A": 2.7, "Bi_to_that_A": 3.59, "over_the_lowest_form_eV": {"r²SCAN": 1.02}}, {"form": "F", "Bi": {"height_A": 0.56, "neighbours_A": {"Ir": [2.56, 2.72, 2.73, 2.73, 2.81, 2.88, 2.88, 2.92, 2.92, 3.22, 3.32]}, "next_atom_beyond_those_A": 3.75, "Voronoi_volume_A3": 17.2, "from_the_nearest_Ir_site_A": 0.05, "Bader_charge_e": 0.76}, "emptiest_Ir_site_before_it_was_emptied": {"height_A": 1.81, "neighbours_A": {"Ir": [2.5, 2.64, 2.65, 2.65, 2.67, 2.68, 2.71, 2.71, 2.74, 2.74]}, "next_atom_beyond_those_A": 3.69, "Voronoi_volume_A3": 14.9}, "nearest_atom_to_that_site_now_A": 2.3, "Bi_to_that_A": 3.98, "over_the_lowest_form_eV": {"r²SCAN": 1.83}}], "lowest_form_over_the_lowest_state_of_Bi_here_eV": {"r²SCAN": 0.49, "PBEsol": 0.65, "RPBE": 0.47}, "main_hops": [{"hop": 1, "between_forms": ["C", "B"], "atoms_that_move_A": [["Bi", 1.83]], "Bi_at_the_top": {"height_A": 0.57, "neighbours_A": {"Ir": [2.56, 2.62, 2.66, 2.84, 2.84, 3.0]}, "next_atom_beyond_those_A": 3.27, "Voronoi_volume_A3": 20.7, "Bader_charge_e": 0.82}, "top_over_its_two_ends_eV": {"r²SCAN": [0.18, 0.4]}, "top_over_the_lowest_form_eV": {"r²SCAN": 1.15}}, {"hop": 2, "between_forms": ["C", "F"], "atoms_that_move_A": [["Ir", 2.66]], "Ir_at_the_top": {"height_A": 1.36, "neighbours_A": {"Ir": [2.39, 2.52, 2.55, 2.71, 2.78, 2.79, 2.84]}, "next_atom_beyond_those_A": 3.3, "Voronoi_volume_A3": 18.3, "Bader_charge_e": 0.01}, "top_over_its_two_ends_eV": {"r²SCAN": [1.42, 0.56]}, "top_over_the_lowest_form_eV": {"r²SCAN": 2.38}}, {"hop": 3, "between_forms": ["E", "D"], "atoms_that_move_A": [["Bi", 3.18]], "Bi_at_the_top": {"height_A": 0.41, "neighbours_A": {"Ir": [2.52, 2.52, 2.61, 2.61, 2.93, 3.07, 3.14]}, "next_atom_beyond_those_A": 3.58, "Voronoi_volume_A3": 21.3, "Bader_charge_e": 0.9}, "top_over_its_two_ends_eV": {"r²SCAN": [1.49, 1.52]}, "top_over_the_lowest_form_eV": {"r²SCAN": 2.51}}], "lowest_route_along_[001]": {"hops_in_a_repeat": 10, "repeat_A": {"[001]": 3.85, "[1-30]": 0.0}, "highest_hop": 2, "migration_barrier_eV": {"r²SCAN": 2.38, "PBEsol": 2.58, "RPBE": 2.26}}, "lowest_route_along_[1-30]": {"hops_in_a_repeat": 10, "repeat_A": {"[001]": 0.0, "[1-30]": 6.08}, "highest_hop": 3, "migration_barrier_eV": {"r²SCAN": 2.51, "PBEsol": 2.8, "RPBE": 2.38}}}, {"defect": "Bi as an interstitial, or on a site beside an interstitial Ir atom", "searched": {"PET-MAD": {"starts": 141, "forms": 93, "paths": 1774}, "r²SCAN": {"forms": 18, "paths": 12, "further_tops_looked_at": 31}}, "forms": [{"form": "A", "Bi": {"height_A": 2.46, "neighbours_A": {"Ir": [2.8, 2.8, 2.8, 2.82, 2.83, 2.91, 2.91, 3.1, 3.15, 3.15, 3.23, 3.24, 3.24]}, "next_atom_beyond_those_A": 3.64, "Voronoi_volume_A3": 18.5, "from_the_nearest_Ir_site_A": 0.53, "Bader_charge_e": 0.95}, "Ir_atom_farthest_off_a_site": {"height_A": 1.09, "neighbours_A": {"Ir": [2.48, 2.53, 2.6, 2.65, 2.66, 2.68, 2.79, 2.86, 3.04], "Bi": [2.82]}, "next_atom_beyond_those_A": 3.34, "Voronoi_volume_A3": 15.3, "from_the_nearest_Ir_site_A": 1.61}, "Bi_to_that_A": 2.82, "host_atoms_well_off_their_sites": 4, "over_the_lowest_form_eV": {"r²SCAN": 0.0}}, {"form": "B", "Bi": {"height_A": 0.73, "neighbours_A": {"Ir": [2.78, 2.78, 2.81, 2.81, 2.94, 2.95, 2.99, 3.05, 3.05, 3.15, 3.21, 3.32, 3.41, 3.41]}, "next_atom_beyond_those_A": 3.66, "Voronoi_volume_A3": 18.7, "from_the_nearest_Ir_site_A": 0.38, "Bader_charge_e": 0.95}, "Ir_atom_farthest_off_a_site": {"height_A": 0.58, "neighbours_A": {"Ir": [2.37, 2.49, 2.49, 2.53, 2.6, 2.6, 2.61]}, "next_atom_beyond_those_A": 2.88, "Voronoi_volume_A3": 13.8, "from_the_nearest_Ir_site_A": 1.97}, "Bi_to_that_A": 4.05, "host_atoms_well_off_their_sites": 2, "over_the_lowest_form_eV": {"r²SCAN": 0.08}}, {"form": "C", "Bi": {"height_A": 0.73, "neighbours_A": {"Ir": [2.77, 2.8, 2.8, 2.94, 2.95, 2.95, 2.96, 3.02, 3.07, 3.19, 3.19, 3.31, 3.35, 3.45]}, "next_atom_beyond_those_A": 3.71, "Voronoi_volume_A3": 18.9, "from_the_nearest_Ir_site_A": 0.4, "Bader_charge_e": 0.95}, "Ir_atom_farthest_off_a_site": {"height_A": 1.24, "neighbours_A": {"Ir": [2.49, 2.52, 2.53, 2.59, 2.64, 2.65, 2.71, 2.82, 2.99, 3.09]}, "next_atom_beyond_those_A": 3.57, "Voronoi_volume_A3": 15.1, "from_the_nearest_Ir_site_A": 1.52}, "Bi_to_that_A": 4.75, "host_atoms_well_off_their_sites": 4, "over_the_lowest_form_eV": {"r²SCAN": 0.1}}, {"form": "D", "Bi": {"height_A": 1.42, "neighbours_A": {"Ir": [2.55, 2.57, 2.67, 2.71, 2.72, 2.78, 2.93, 3.08]}, "next_atom_beyond_those_A": 3.29, "Voronoi_volume_A3": 17.7, "from_the_nearest_Ir_site_A": 1.24, "Bader_charge_e": 0.86}, "Ir_atom_farthest_off_a_site": {"height_A": 1.0, "neighbours_A": {"Ir": [2.53, 2.53, 2.54, 2.58, 2.63, 2.66, 2.84, 2.87], "Bi": [2.72]}, "next_atom_beyond_those_A": 3.17, "Voronoi_volume_A3": 15.1, "from_the_nearest_Ir_site_A": 1.72}, "Bi_to_that_A": 2.72, "host_atoms_well_off_their_sites": 3, "over_the_lowest_form_eV": {"r²SCAN": 0.7}}, {"form": "E", "Bi": {"height_A": 1.51, "neighbours_A": {"Ir": [2.61, 2.67, 2.81, 2.82, 2.83, 2.83, 2.92, 2.93, 2.94, 2.99]}, "next_atom_beyond_those_A": 3.5, "Voronoi_volume_A3": 17.6, "from_the_nearest_Ir_site_A": 0.31, "Bader_charge_e": 0.88}, "Ir_atom_farthest_off_a_site": {"height_A": 1.26, "neighbours_A": {"Ir": [2.5, 2.52, 2.54, 2.6, 2.66, 2.67, 2.69, 2.84, 2.84]}, "next_atom_beyond_those_A": 3.21, "Voronoi_volume_A3": 15.1, "from_the_nearest_Ir_site_A": 1.49}, "Bi_to_that_A": 4.6, "host_atoms_well_off_their_sites": 4, "over_the_lowest_form_eV": {"r²SCAN": 0.98}}, {"form": "F", "Bi": {"height_A": 0.2, "neighbours_A": {"Ir": [2.62, 2.62, 2.67, 2.88, 2.9, 2.91, 2.91, 3.05, 3.05, 3.1]}, "next_atom_beyond_those_A": 3.4, "Voronoi_volume_A3": 18.3, "from_the_nearest_Ir_site_A": 1.16, "Bader_charge_e": 0.92}, "Ir_atom_farthest_off_a_site": {"height_A": 0.29, "neighbours_A": {"Ir": [2.4, 2.57, 2.57, 2.57, 2.57, 2.65, 2.92, 2.93, 2.93], "Bi": [2.67]}, "next_atom_beyond_those_A": 3.44, "Voronoi_volume_A3": 14.4, "from_the_nearest_Ir_site_A": 1.77}, "Bi_to_that_A": 2.67, "host_atoms_well_off_their_sites": 2, "over_the_lowest_form_eV": {"r²SCAN": 1.36}}], "lowest_form_over_the_lowest_state_of_Bi_here_eV": {"r²SCAN": 1.41, "PBEsol": 1.5, "RPBE": 1.29}, "main_hops": [{"hop": 1, "between_forms": ["one that isn't listed", "F"], "atoms_that_move_A": [["Ir", 1.47]], "Ir_at_the_top": {"height_A": 0.46, "neighbours_A": {"Ir": [2.6, 2.6, 2.71, 2.81, 2.81, 2.96, 3.04, 3.09, 3.09, 3.09, 3.09], "Bi": [3.01]}, "next_atom_beyond_those_A": 3.32, "Voronoi_volume_A3": 17.2, "Bader_charge_e": -0.04}, "top_over_the_lowest_form_eV": {"r²SCAN": 1.7}}, {"hop": 2, "between_forms": ["one that isn't listed", "D"], "atoms_that_move_A": [["Ir", 1.46], ["Ir", 1.36], ["Bi", 0.98]], "Bi_at_the_top": {"height_A": 1.13, "neighbours_A": {"Ir": [2.58, 2.59, 2.59, 2.63, 2.66, 2.74, 2.81, 2.89, 3.12]}, "next_atom_beyond_those_A": 3.38, "Voronoi_volume_A3": 16.2, "Bader_charge_e": 0.89}, "top_over_the_lowest_form_eV": {"r²SCAN": 1.72}}, {"hop": 3, "between_forms": ["one that isn't listed", "one that isn't listed"], "atoms_that_move_A": [["Ir", 1.68], ["Ir", 1.57], ["Bi", 1.43]], "Bi_at_the_top": {"height_A": 1.01, "neighbours_A": {"Ir": [2.52, 2.52, 2.53, 2.68, 2.68, 2.69, 2.85, 2.94]}, "next_atom_beyond_those_A": 3.23, "Voronoi_volume_A3": 16.1, "Bader_charge_e": 0.88}, "top_over_the_lowest_form_eV": {"r²SCAN": 1.76}}, {"hop": 4, "between_forms": ["D", "F"], "atoms_that_move_A": [["Bi", 2.1], ["Ir", 2.09], ["Ir", 1.75], ["Ir", 1.5], ["Ir", 0.86]], "Bi_at_the_top": {"height_A": 0.24, "neighbours_A": {"Ir": [2.53, 2.61, 2.61, 2.65, 2.65, 2.72, 2.83, 2.99, 3.12, 3.12]}, "next_atom_beyond_those_A": 3.41, "Voronoi_volume_A3": 16.3, "Bader_charge_e": 0.9}, "top_over_its_two_ends_eV": {"r²SCAN": [1.09, 0.43]}, "top_over_the_lowest_form_eV": {"r²SCAN": 1.79}}, {"hop": 5, "between_forms": ["E", "D"], "atoms_that_move_A": [["Ir", 1.85], ["Ir", 1.63], ["Ir", 1.5], ["Ir", 1.38], ["Ir", 1.38], ["Ir", 1.36], ["Bi", 1.19]], "Bi_at_the_top": {"height_A": 1.51, "neighbours_A": {"Ir": [2.57, 2.58, 2.58, 2.64, 2.69, 2.73, 2.96, 3.0, 3.01, 3.2]}, "next_atom_beyond_those_A": 3.35, "Voronoi_volume_A3": 16.2, "Bader_charge_e": 0.91}, "top_over_its_two_ends_eV": {"r²SCAN": [1.0, 1.28]}, "top_over_the_lowest_form_eV": {"r²SCAN": 1.98}}], "lowest_route_along_[001]": {"hops_in_a_repeat": 4, "repeat_A": {"[001]": 3.84, "[1-30]": 0.0}, "highest_hop": 5, "migration_barrier_eV": {"r²SCAN": 1.98, "PBEsol": 2.0, "RPBE": 1.92}}, "lowest_route_along_[1-30]": {"hops_in_a_repeat": 18, "repeat_A": {"[001]": 0.0, "[1-30]": 6.08}, "highest_hop": 4, "migration_barrier_eV": {"r²SCAN": 1.79, "PBEsol": 1.93, "RPBE": 1.79}}}], "result": {"in the perfect crystal": {"carried_in_r²SCAN_by": "Bi in place of Ir, with one Ir vacancy", "activation_energy_eV": {"r²SCAN": 3.49, "PBEsol": 3.83, "RPBE": 3.26}}, "along [001]": {"carried_in_r²SCAN_by": "Bi in place of Ir, with one Ir vacancy", "activation_energy_eV": {"r²SCAN": 2.87, "PBEsol": 3.23, "RPBE": 2.73}}, "along [1-30]": {"carried_in_r²SCAN_by": "Bi in place of Ir, with one Ir vacancy", "activation_energy_eV": {"r²SCAN": 3.0, "PBEsol": 3.43, "RPBE": 2.84}}, "segregation_energy_eV_negative_if_bound": {"r²SCAN": -2.22, "PBEsol": -2.34, "RPBE": -2.2}, "easiest_top_over_the_lowest_state_in_the_perfect_crystal_eV": {"r²SCAN": 0.65, "PBEsol": 0.89, "RPBE": 0.53}, "easiest_direction_less_the_perfect_crystal_eV": {"r²SCAN": -0.62, "PBEsol": -0.6, "RPBE": -0.52}, "agreement": "The methods agree on the sign. In r²SCAN, PBEsol and RPBE the activation energy is lower along the boundary. They span 0.10 eV, or 16% of the largest.", "with_the_segregation_energy_counted": {"about": "That difference plus the segregation energy is the change in the activation energy of the flux of Bi, while it's dilute and in equilibrium with the perfect crystal. A strongly bound one soon fills its sites, and then gains less.", "easiest_direction_less_the_perfect_crystal_eV": {"r²SCAN": -2.84, "PBEsol": -2.94, "RPBE": -2.72}, "agreement": "The methods agree on the sign. In r²SCAN, PBEsol and RPBE that flux has a lower activation energy along the boundary. They span 0.22 eV, or 7% of the largest."}, "log10_rates": {"about": "The common logarithm of (kT/h) exp(−E/kT), per second, with that activation energy as E. The prefactor is assumed, and entropies and correlation are left out, so it may be off by a few powers of ten.", "at_100_C": {"easiest direction": {"r²SCAN": -25.9, "PBEsol": -30.7, "RPBE": -24.0, "spread": 6.7}, "perfect crystal": {"r²SCAN": -34.2, "PBEsol": -38.8, "RPBE": -31.1, "spread": 7.7}}, "at_400_C": {"easiest direction": {"r²SCAN": -8.3, "PBEsol": -11.0, "RPBE": -7.3, "spread": 3.7}, "perfect crystal": {"r²SCAN": -13.0, "PBEsol": -15.5, "RPBE": -11.3, "spread": 4.2}}}}, "structures": {"of": "Bi in place of Ir, with one Ir vacancy, at the boundary, relaxed in r²SCAN", "cell_A": [[7.69, 6.0794, 0.0], [-7.69, 6.0794, 0.0], [0.0, 0.0, 27.5599]], "boundary_at_z_A": 13.78, "symbols": "Ir Ir Ir Ir Ir Ir Ir Ir Ir Ir Ir Ir Ir Ir Ir Ir Ir Ir Ir Ir Ir Ir Ir Ir Ir Ir Ir Ir Ir Ir Ir Ir Ir Ir Ir Ir Ir Ir Ir Ir Ir Ir Ir Ir Ir Ir Ir Ir Ir Ir Ir Ir Ir Ir Ir Ir Ir Ir Ir Ir Ir Ir Ir Ir Ir Ir Ir Ir Ir Ir Ir Ir Ir Ir Ir Ir Ir Ir Ir Ir Ir Ir Ir Ir Ir Ir Ir Ir Ir Ir Ir Ir Ir Ir Ir Ir Ir Ir Ir Ir Ir Ir Ir Ir Ir Ir Ir Ir Ir Ir Ir Ir Ir Ir Ir Ir Ir Ir Ir Ir Ir Ir Ir Ir Ir Ir Ir Ir Ir Ir Ir Ir Ir Ir Ir Ir Ir Ir Ir Ir Ir Ir Ir Ir Ir Ir Ir Ir Ir Ir Ir Ir Ir Ir Ir Ir Ir Ir Ir Ir Ir Ir Ir Ir Ir Ir Ir Ir Ir Ir Ir Ir Ir Ir Bi", "lowest_form_A": [[-0.96, 8.61, 0.59], [-2.88, 6.67, 1.09], [-0.96, 10.94, 1.81], [-0.96, 7.9, 25.75], [-2.88, 9.71, 26.47], [-0.96, 11.64, 26.97], [2.88, 2.53, 0.59], [0.96, 0.59, 1.09], [2.88, 4.87, 1.81], [2.88, 1.83, 25.75], [0.96, 3.63, 26.47], [2.88, 5.57, 26.97], [2.88, 8.61, 0.59], [0.96, 6.67, 1.09], [2.88, 10.94, 1.81], [2.88, 7.9, 25.75], [0.96, 9.71, 26.47], [2.88, 11.64, 26.97], [6.73, 8.61, 0.59], [4.81, 6.67, 1.09], [6.73, 10.94, 1.81], [6.73, 7.9, 25.75], [4.81, 9.71, 26.47], [6.73, 11.64, 26.97], [-2.88, 9.1, 2.32], [-0.96, 7.31, 2.91], [-2.88, 11.54, 3.54], [-0.96, 9.73, 4.19], [-2.88, 7.92, 4.76], [-0.96, 12.17, 5.36], [-2.88, 10.36, 5.99], [-0.96, 8.52, 6.61], [-2.89, 6.72, 7.18], [-0.95, 10.97, 7.81], [-2.89, 9.16, 8.43], [-0.97, 7.33, 9.03], [-2.89, 11.61, 9.61], [-0.96, 9.78, 10.24], [-2.89, 7.94, 10.84], [-0.98, 6.13, 11.47], [-2.89, 10.37, 11.98], [-0.94, 8.63, 12.66], [-2.88, 9.62, 14.41], [-0.95, 11.54, 14.86], [-0.97, 9.1, 16.12], [-2.89, 10.88, 16.7], [-0.99, 6.67, 17.29], [-2.88, 8.46, 17.94], [-0.96, 10.29, 18.54], [-2.89, 6.06, 19.11], [-0.97, 7.86, 19.75], [-2.88, 9.7, 20.37], [-0.95, 11.51, 20.94], [-2.88, 7.27, 21.58], [-0.96, 9.1, 22.2], [-2.88, 10.92, 22.78], [-0.96, 6.66, 23.37], [-2.88, 8.48, 24.02], [-0.96, 10.33, 24.64], [-2.88, 12.13, 25.24], [0.96, 3.02, 2.32], [2.88, 1.23, 2.92], [0.96, 5.46, 3.54], [2.88, 3.65, 4.19], [0.96, 1.84, 4.76], [2.89, 6.09, 5.36], [0.96, 4.28, 5.98], [2.88, 2.44, 6.61], [0.96, 0.65, 7.17], [2.87, 4.89, 7.81], [0.96, 3.08, 8.42], [2.89, 1.25, 9.03], [0.95, 5.52, 9.6], [2.88, 3.71, 10.24], [0.96, 1.86, 10.86], [2.89, 0.05, 11.47], [0.95, 4.3, 11.98], [2.85, 2.55, 12.66], [0.96, 0.57, 13.19], [0.97, 3.48, 14.37], [2.87, 5.46, 14.86], [0.99, 1.16, 15.62], [2.89, 3.02, 16.12], [0.96, 4.8, 16.71], [2.91, 0.59, 17.29], [0.97, 2.4, 17.97], [2.88, 4.21, 18.54], [0.96, -0.03, 19.15], [2.89, 1.79, 19.75], [0.96, 3.63, 20.38], [2.87, 5.43, 20.94], [0.96, 1.2, 21.58], [2.88, 3.02, 22.2], [0.96, 4.85, 22.8], [2.88, 0.58, 23.37], [0.96, 2.4, 24.02], [2.88, 4.25, 24.64], [0.96, 6.05, 25.24], [0.96, 9.1, 2.32], [2.88, 7.31, 2.92], [0.96, 11.54, 3.54], [2.88, 9.73, 4.19], [0.96, 7.92, 4.76], [2.88, 12.17, 5.36], [0.96, 10.36, 5.98], [2.88, 8.52, 6.61], [0.96, 6.73, 7.18], [2.88, 10.97, 7.81], [0.96, 9.15, 8.42], [2.88, 7.33, 9.02], [0.97, 11.6, 9.6], [2.89, 9.79, 10.25], [0.95, 7.94, 10.86], [2.88, 6.15, 11.47], [0.96, 10.38, 11.98], [2.88, 8.54, 12.68], [0.95, 6.65, 13.19], [0.95, 9.56, 14.37], [2.78, 11.43, 14.9], [0.93, 7.24, 15.62], [2.88, 9.07, 16.11], [0.95, 10.88, 16.71], [2.88, 6.66, 17.34], [0.95, 8.48, 17.97], [2.89, 10.3, 18.53], [0.96, 6.05, 19.15], [2.88, 7.87, 19.76], [0.96, 9.71, 20.38], [2.88, 11.51, 20.95], [0.96, 7.28, 21.58], [2.89, 9.1, 22.2], [0.96, 10.93, 22.8], [2.88, 6.66, 23.37], [0.96, 8.48, 24.02], [2.88, 10.33, 24.65], [0.96, 12.13, 25.24], [4.81, 9.1, 2.32], [6.73, 7.31, 2.92], [4.8, 11.54, 3.54], [6.73, 9.73, 4.19], [4.8, 7.92, 4.76], [6.73, 12.17, 5.36], [4.8, 10.36, 5.98], [6.73, 8.52, 6.61], [4.8, 6.73, 7.18], [6.73, 10.97, 7.81], [4.8, 9.16, 8.43], [6.73, 7.33, 9.02], [4.8, 11.6, 9.63], [6.72, 9.79, 10.25], [4.8, 7.93, 10.87], [6.73, 6.14, 11.47], [4.8, 10.37, 11.98], [6.73, 8.55, 12.68], [4.8, 6.63, 13.2], [4.8, 9.58, 14.38], [6.82, 11.43, 14.9], [4.8, 7.24, 15.61], [6.73, 9.07, 16.11], [4.8, 10.91, 16.68], [6.73, 6.66, 17.33], [4.81, 8.49, 17.96], [6.72, 10.3, 18.53], [4.8, 6.06, 19.14], [6.73, 7.87, 19.76], [4.8, 9.72, 20.38], [6.73, 11.51, 20.95], [4.8, 7.28, 21.58], [6.73, 9.1, 22.2], [4.81, 10.93, 22.8], [6.73, 6.66, 23.37], [4.8, 8.48, 24.02], [6.73, 10.33, 24.65], [4.81, 12.13, 25.24], [-2.89, 6.9, 13.89]], "top_of_the_easiest_route_A": [[-0.96, 8.61, 0.59], [-2.88, 6.67, 1.09], [-0.96, 10.94, 1.81], [-0.96, 7.9, 25.75], [-2.88, 9.71, 26.47], [-0.96, 11.64, 26.97], [2.88, 2.53, 0.59], [0.96, 0.59, 1.09], [2.88, 4.87, 1.81], [2.88, 1.83, 25.75], [0.96, 3.63, 26.47], [2.88, 5.57, 26.97], [2.88, 8.61, 0.59], [0.96, 6.67, 1.09], [2.88, 10.94, 1.81], [2.88, 7.9, 25.75], [0.96, 9.71, 26.47], [2.88, 11.64, 26.97], [6.73, 8.61, 0.59], [4.81, 6.67, 1.09], [6.73, 10.94, 1.81], [6.73, 7.9, 25.75], [4.81, 9.71, 26.47], [6.73, 11.64, 26.97], [-2.88, 9.1, 2.31], [-0.96, 7.31, 2.91], [-2.88, 11.54, 3.53], [-0.95, 9.73, 4.18], [-2.87, 7.91, 4.75], [-0.95, 12.16, 5.36], [-2.87, 10.34, 5.97], [-0.95, 8.51, 6.58], [-2.87, 6.71, 7.16], [-0.93, 10.95, 7.78], [-2.87, 9.15, 8.4], [-0.94, 7.32, 9.0], [-2.86, 11.56, 9.62], [-0.9, 9.72, 10.12], [-2.82, 8.05, 10.84], [-0.87, 6.06, 11.34], [-1.84, 10.14, 12.42], [-3.02, 9.65, 14.44], [-0.99, 11.48, 14.77], [-2.94, 7.3, 15.67], [-0.99, 9.11, 16.09], [-2.92, 10.92, 16.73], [-0.98, 6.69, 17.34], [-2.91, 8.51, 17.99], [-0.99, 10.31, 18.55], [-2.91, 6.06, 19.15], [-0.98, 7.88, 19.77], [-2.9, 9.72, 20.4], [-0.98, 11.52, 20.97], [-2.9, 7.28, 21.59], [-0.97, 9.1, 22.21], [-2.9, 10.94, 22.82], [-0.97, 6.67, 23.38], [-2.89, 8.48, 24.02], [-0.97, 10.34, 24.65], [-2.89, 12.13, 25.25], [0.96, 3.02, 2.31], [2.89, 1.23, 2.91], [0.97, 5.46, 3.53], [2.89, 3.64, 4.18], [0.97, 1.83, 4.75], [2.9, 6.08, 5.35], [0.97, 4.27, 5.97], [2.9, 2.43, 6.59], [0.98, 0.64, 7.16], [2.9, 4.86, 7.79], [0.98, 3.06, 8.4], [2.92, 1.24, 9.02], [0.99, 5.49, 9.56], [2.92, 3.7, 10.26], [1.01, 1.84, 10.84], [2.86, 0.02, 11.43], [0.98, 4.26, 11.95], [2.85, 2.55, 12.7], [0.99, 0.57, 13.19], [0.92, 3.53, 14.38], [2.84, 5.45, 14.89], [0.91, 1.17, 15.61], [2.8, 3.02, 16.14], [0.94, 4.83, 16.74], [2.83, 0.59, 17.35], [0.92, 2.41, 18.0], [2.86, 4.23, 18.56], [0.92, -0.02, 19.16], [2.86, 1.8, 19.78], [0.94, 3.64, 20.4], [2.87, 5.44, 20.97], [0.95, 1.2, 21.59], [2.87, 3.02, 22.22], [0.95, 4.85, 22.81], [2.87, 0.59, 23.38], [0.95, 2.4, 24.02], [2.88, 4.26, 24.65], [0.96, 6.05, 25.25], [0.96, 9.1, 2.31], [2.89, 7.3, 2.91], [0.97, 11.53, 3.53], [2.9, 9.72, 4.18], [0.97, 7.91, 4.74], [2.9, 12.16, 5.35], [0.98, 10.35, 5.96], [2.9, 8.51, 6.59], [0.98, 6.71, 7.16], [2.91, 10.95, 7.79], [1.01, 9.13, 8.38], [2.9, 7.3, 9.02], [0.99, 11.58, 9.56], [2.88, 9.76, 10.24], [0.97, 7.91, 10.86], [2.88, 6.11, 11.44], [0.9, 10.33, 11.99], [2.86, 8.51, 12.67], [0.98, 6.61, 13.18], [0.98, 9.58, 14.37], [2.8, 11.5, 14.94], [0.93, 7.26, 15.59], [2.87, 9.09, 16.1], [0.91, 10.9, 16.71], [2.86, 6.68, 17.33], [0.93, 8.5, 17.97], [2.86, 10.31, 18.55], [0.94, 6.07, 19.16], [2.86, 7.88, 19.76], [0.94, 9.72, 20.39], [2.86, 11.52, 20.96], [0.94, 7.28, 21.59], [2.87, 9.1, 22.21], [0.95, 10.93, 22.81], [2.87, 6.67, 23.38], [0.95, 8.48, 24.02], [2.88, 10.34, 24.65], [0.96, 12.13, 25.25], [4.81, 9.1, 2.31], [6.74, 7.3, 2.91], [4.81, 11.53, 3.54], [6.74, 9.72, 4.18], [4.82, 7.9, 4.77], [6.74, 12.16, 5.35], [4.82, 10.34, 5.97], [6.75, 8.51, 6.6], [4.81, 6.71, 7.19], [6.74, 10.95, 7.79], [4.82, 9.15, 8.42], [6.75, 7.3, 9.0], [4.82, 11.61, 9.62], [6.75, 9.73, 10.21], [4.81, 7.86, 10.85], [6.79, 6.19, 11.39], [4.81, 10.28, 11.93], [6.73, 8.52, 12.67], [4.83, 6.46, 13.14], [4.8, 9.61, 14.36], [6.78, 11.49, 14.97], [4.78, 7.26, 15.56], [6.69, 9.09, 16.12], [4.78, 10.91, 16.7], [6.69, 6.68, 17.34], [4.78, 8.49, 17.96], [6.7, 10.31, 18.55], [4.78, 6.06, 19.16], [6.7, 7.88, 19.78], [4.78, 9.72, 20.39], [6.71, 11.52, 20.96], [4.78, 7.28, 21.59], [6.71, 9.1, 22.2], [4.79, 10.93, 22.81], [6.72, 6.67, 23.38], [4.8, 8.48, 24.02], [6.72, 10.34, 24.65], [4.8, 12.13, 25.24], [-2.7, 6.68, 13.18]]}, "notes_on_the_results": {"doubts": ["For Bi as an interstitial, or on a site beside an interstitial Ir atom, at the boundary: its highest hop along [001] moves 7 atoms at once, by 10.3 Å in all, in a cell only 9.8 Å wide, so its barrier may depend on that width.", "For Bi as an interstitial, or on a site beside an interstitial Ir atom, at the boundary: its highest hop along [1-30] moves 5 atoms at once, by 8.3 Å in all, in a cell only 9.8 Å wide, so its barrier may depend on that width."]}, "run_times": ["search for forms and paths on the learned potential PET-MAD, 23 runs (107 to 177 atoms): 2 to 3,162 s each on 8 vCPUs (AMD EPYC, Intel Xeon).", "search for forms and paths on the learned potential PET-MAD, 2 runs (175 to 177 atoms): 1,768 to 9,145 s each on 16 vCPUs (AMD EPYC, Intel Xeon).", "force constants on the learned potential PET-MAD, from which DFT's optimiser starts, 23 runs (175 to 177 atoms): 50 to 243 s each on 8 vCPUs (AMD EPYC, Intel Xeon).", "r²SCAN relaxations of forms, paths and saddles in the DFT code, 28 runs (175 to 177 atoms): 20 to 232 s each on one H100.", "r²SCAN single point, with a search for lower electronic states, in the DFT code, 26 runs (107 to 177 atoms): 40 to 82 s each on one H100.", "PBEsol stresses of the perfect crystal, for its lattice, in the DFT code (1 atoms): 5 s on 16 vCPUs (AMD EPYC).", "PBEsol single point, with a search for lower electronic states, in the DFT code, 8 runs (175 to 177 atoms): 26 to 37 s each on one H100.", "RPBE stresses of the perfect crystal, for its lattice, in the DFT code (1 atoms): 5 s on 16 vCPUs (AMD EPYC).", "RPBE single point, with a search for lower electronic states, in the DFT code, 8 runs (175 to 177 atoms): 27 to 42 s each on one H100.", "r²SCAN single point, with a search for lower electronic states, in the DFT code, 2 runs (108 to 176 atoms): 49 to 62 s each on one H200.", "PBEsol single point, with a search for lower electronic states, in the DFT code (176 atoms): 26 s on one H200.", "RPBE single point, with a search for lower electronic states, in the DFT code (176 atoms): 26 s on one H200.", "r²SCAN relaxations of forms, paths and saddles in the DFT code, 5 runs (107 to 108 atoms): 361 to 1,102 s each on 8 vCPUs (AMD EPYC 9755).", "PBEsol single point, with a search for lower electronic states, in the DFT code, 4 runs (107 to 108 atoms): 184 to 249 s each on 8 vCPUs (AMD EPYC, AMD EPYC 9755).", "RPBE single point, with a search for lower electronic states, in the DFT code, 4 runs (107 to 108 atoms): 229 to 360 s each on 8 vCPUs (AMD EPYC, AMD EPYC 9755)."]}